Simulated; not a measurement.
{"material": "amorphous SiO₂/largely crystalline HfO₂ with an oxide layer of 75% Zr and 25% Nb", "family": "dipole layers between amorphous silica and largely crystalline hafnia", "design": {"dopant": "Nb", "codopant": "Zr", "share": 75}, "added_cations_1e14_per_cm2": {"Nb": 1.81, "Zr": 5.44}, "method": "Learned potentials made this structure. NEP89 quenched the two films, and PET-MAD relaxed them, and then, with every mass set to 25 u, melted the middle of the stack at 5000 K, held it at 3200 K for 4.5 ps, cooled it to 1400 K in 9 ps and then to 100 K, and relaxed it. r²SCAN at 500 eV (PAW, Γ point, dipole correction) then relaxed it for up to 12 steps, towards 0.12 eV/Å. Atoms tagged 0 stayed where the potentials put them, and those tagged 2 moved as one body. The undoped stacks' and crystalline oxides' values were calculated beforehand in the DFT code, with the same PAW files. A threshold shift is the vacuum step of a blank, which is the same stack with a layer of HfO₂, less this stack's.", "check_against_measurements": "This method missed its check: for six elements, differences between mean shifts were 0.32 V off, where 0.25 was allowed and predicting no change gives 0.44. That supports a large change's direction, and not its size. The other quantities are unchecked. No measured shift was compared for Nb. No measured shift was compared for Zr.", "limits": "There is no silicon channel, gate metal or fixed charge, and the layer was put at the interface by hand. The potentials have no explicit long-range electrostatics. PET-MAD's energies favour large dipoles more than r²SCAN's do, so it probably exaggerates differences between layers. The slab's free faces can set its gap. The melt's height is fixed by an assumed volume for each oxide, which the added thickness mostly repeats.", "note": "This is one small glass. Its step scatters from glass to glass by 0.6 to 1.2 V, depending on the layer, so only the mean of many is a prediction. A state's shares are as the DFT code divides it among the atoms, and another division would give other shares.", "zero_of_the_shifts": "The blank only adds HfO₂ to HfO₂, which should shift nothing, yet its vacuum step lies 0.26 ± 0.05 V from that of the stack with no layer, for an unknown cause. So the zero of these shifts is unsure by about that much, and those from the blank were mostly more negative than the measured ones. This layer's mean shift is negative from the blank and positive from the stack with no layer, so the calculation doesn't show which way it moves a threshold.", "threshold_shift_of_all_cells_V": {"mean": -0.087, "standard_error": 0.065, "cells": 128, "mean_from_the_stack_with_no_layer": 0.178}, "r2SCAN": {"vacuum_step_hafnia_less_silica_eV": -1.274, "slab_gap_eV": 3.702, "highest_filled_state_shares": {"O": 0.92, "Si": 0.0, "Hf": 0.07, "Zr": 0.01, "Nb": 0.0}, "lowest_empty_state_shares": {"O": 0.34, "Si": 0.01, "Hf": 0.01, "Zr": 0.14, "Nb": 0.5}, "threshold_shift_V": -0.584, "largest_force_left_eV_per_angstrom": 0.1, "dopants": {"Nb": {"effective_coordination_number": 3.89, "oxygen_bond_angstrom": 1.843, "share_of_its_oxygens_on_Si": 0.25, "share_of_its_oxygens_on_Hf": 0.25}, "Zr": {"effective_coordination_number": 4.95, "oxygen_bond_angstrom": 2.055, "share_of_its_oxygens_on_Si": 0.3, "share_of_its_oxygens_on_Hf": 0.56}}, "Si_O_Si_bridges": 43, "oxygens_on_one_Si": 10, "O_O_bonds": 0}, "structure_from_the_learned_potentials": {"cell_angstrom": [10.5, 10.5, 30.0], "elements": "O O Si O Si O O O O O Si Si O O O O O O O Si O O Si O O O O O Si O O O O Si O Si O Si O O Si O O O Si O O O Si O Si Si Si Si Si O O O O O O O O O Si Si Si Si O Si O Si Hf O O O Hf Hf O O O O O O Hf Hf O O O O O O O O O O O O O O O Hf Hf O O Hf Hf O O Hf Hf O O O Hf O O Hf Hf Hf O Hf O O O O O Hf O O Hf Hf O Hf O O O O Hf Hf O O Hf Hf O O O O O O O Zr O O Zr Zr O Zr Zr Nb O Nb O O O O Zr O O", "tags": "0001001101111000001110110011010100000101011001001011111111001111100000001122122121212221211112212222221121111222212211221121211222112111121211121111111111111111111111111", "positions_angstrom": [[3.497, 2.172, 6.588], [4.709, 10.22, 8.915], [0.591, 2.062, 8.95], [7.45, 2.562, 9.752], [2.102, 1.363, 6.598], [1.678, 7.81, 5.49], [0.782, 2.215, 10.553], [2.527, 3.825, 11.727], [9.574, 1.588, 8.606], [8.667, 0.334, 10.751], [6.731, 3.974, 10.087], [9.068, 5.265, 11.88], [5.241, 3.746, 10.729], [1.025, 2.388, 5.933], [9.637, 4.157, 6.681], [4.038, 8.484, 6.142], [7.383, 0.137, 8.557], [5.687, 0.768, 6.748], [5.048, 8.294, 10.808], [4.031, 4.475, 11.545], [9.683, 6.337, 10.834], [10.448, 8.305, 9.223], [4.685, 1.005, 9.92], [7.696, 4.692, 11.19], [1.365, 6.654, 7.871], [8.922, 6.267, 8.302], [8.118, 8.255, 10.119], [2.38, 7.9, 10.14], [2.509, 8.99, 6.248], [0.48, 0.225, 15.118], [2.26, 10.498, 5.723], [3.444, 1.116, 10.953], [4.19, 7.248, 8.519], [8.236, 1.189, 9.425], [9.948, 6.637, 5.955], [6.011, 10.142, 7.889], [7.526, 5.428, 6.261], [3.923, 7.363, 10.115], [5.747, 3.474, 6.663], [6.38, 1.211, 14.85], [4.978, 2.168, 7.202], [8.677, 5.883, 13.368], [10.29, 4.201, 12.018], [4.911, 2.234, 8.846], [9.001, 5.64, 6.81], [7.088, 9.208, 12.274], [5.216, 6.1, 6.623], [1.629, 1.094, 8.146], [1.014, 3.14, 11.874], [0.963, 3.523, 8.31], [5.626, 9.537, 11.691], [9.26, 7.244, 9.563], [7.867, 1.218, 15.512], [3.295, 0.458, 12.475], [8.428, 9.33, 11.329], [3.898, 5.942, 10.889], [4.777, 4.493, 12.997], [3.516, 1.5, 13.679], [6.573, 4.87, 8.716], [2.074, 9.091, 7.801], [8.116, 10.243, 16.237], [5.875, 0.482, 10.922], [0.832, 2.23, 13.221], [1.862, 10.248, 12.502], [0.157, 1.836, 14.655], [6.244, 4.941, 7.109], [4.938, 7.596, 7.151], [1.471, 7.997, 8.796], [6.199, 8.6, 7.423], [1.042, 6.544, 6.272], [1.518, 5.007, 5.988], [0.704, 3.779, 6.708], [9.733, 9.458, 20.286], [4.662, 5.155, 20.786], [6.382, 6.579, 22.695], [9.882, 4.056, 22.505], [6.535, 4.107, 20.473], [8.131, 5.464, 22.987], [8.127, 9.343, 24.441], [8.048, 0.01, 20.807], [6.381, 4.055, 22.503], [8.108, 3.404, 19.276], [2.881, 6.579, 22.696], [2.858, 10.196, 19.017], [4.631, 5.465, 22.987], [1.13, 0.216, 22.973], [8.134, 6.904, 24.507], [5.67, 2.654, 19.519], [9.88, 1.336, 22.687], [4.712, 7.988, 20.386], [2.713, 7.027, 19.269], [1.181, 3.564, 18.807], [4.022, 6.304, 14.972], [4.628, 9.344, 24.444], [4.631, 6.904, 24.51], [0.682, 2.848, 15.791], [6.378, 9.307, 22.491], [4.629, 4.09, 24.456], [9.881, 6.582, 22.685], [4.629, 1.648, 24.501], [9.881, 9.31, 22.489], [6.382, 8.054, 24.077], [4.684, 6.53, 18.929], [5.896, 10.224, 18.485], [2.881, 9.305, 22.49], [8.154, 6.607, 18.993], [9.93, 4.02, 20.241], [1.125, 10.437, 20.873], [1.151, 5.094, 20.882], [1.13, 5.464, 22.986], [9.881, 8.052, 24.072], [1.132, 4.09, 24.458], [1.13, 1.648, 24.504], [1.731, 5.908, 16.808], [2.881, 8.053, 24.078], [2.88, 1.331, 22.685], [9.664, 8.92, 12.271], [4.403, 1.134, 18.948], [9.881, 2.798, 24.085], [6.38, 2.797, 24.083], [6.276, 4.483, 15.903], [1.331, 1.347, 19.293], [8.129, 4.09, 24.459], [9.457, 8.176, 18.222], [2.879, 4.055, 22.502], [3.03, 2.223, 20.171], [0.765, 8.061, 20.207], [4.629, 0.215, 22.971], [1.126, 6.903, 24.507], [6.38, 1.332, 22.689], [10.018, 9.59, 16.827], [2.836, 4.181, 20.243], [8.13, 1.648, 24.505], [2.727, 8.84, 20.419], [4.808, 0.1, 20.82], [6.431, 5.299, 18.761], [10.418, 2.172, 20.384], [1.129, 9.343, 24.443], [0.837, 6.981, 18.461], [8.13, 0.218, 22.972], [1.876, 7.939, 14.239], [8.184, 5.342, 20.85], [6.378, 9.283, 20.298], [2.88, 2.797, 24.081], [6.813, 7.844, 15.286], [4.461, 9.832, 12.764], [4.402, 7.575, 17.196], [9.035, 1.652, 14.441], [8.065, 2.304, 16.689], [8.177, 8.015, 20.429], [6.522, 7.802, 18.495], [6.731, 3.32, 17.635], [1.28, 8.519, 17.091], [10.316, 0.127, 18.51], [2.087, 3.693, 17.02], [4.458, 1.254, 15.437], [2.719, 1.796, 17.569], [2.688, 7.514, 15.972], [5.92, 8.938, 16.836], [8.377, 6.896, 15.05], [3.611, 3.435, 15.538], [4.776, 4.694, 14.846], [9.93, 5.623, 18.849], [4.332, 9.856, 15.969], [9.706, 8.227, 15.151], [5.285, 1.98, 17.179], [0.602, 9.239, 13.582], [8.467, 6.114, 16.653], [3.621, 4.678, 18.396]]}, "structure_after_r2SCAN": {"cell_angstrom": [10.5, 10.5, 30.0], "elements": "O O Si O Si O O O O O Si Si O O O O O O O Si O O Si O O O O O Si O O O O Si O Si O Si O O Si O O O Si O O O Si O Si Si Si Si Si O O O O O O O O O Si Si Si Si O Si O Si Hf O O O Hf Hf O O O O O O Hf Hf O O O O O O O O O O O O O O O Hf Hf O O Hf Hf O O Hf Hf O O O Hf O O Hf Hf Hf O Hf O O O O O Hf O O Hf Hf O Hf O O O O Hf Hf O O Hf Hf O O O O O O O Zr O O Zr Zr O Zr Zr Nb O Nb O O O O Zr O O", "tags": "0001001101111000001110110011010100000101011001001011111111001111100000001122122121212221211112212222221121111222212211221121211222112111121211121111111111111111111111111", "positions_angstrom": [[3.497, 2.172, 6.588], [4.709, 10.22, 8.915], [0.591, 2.062, 8.95], [7.455, 2.564, 9.743], [2.102, 1.363, 6.598], [1.678, 7.81, 5.49], [0.774, 2.235, 10.543], [2.53, 3.887, 11.64], [9.574, 1.588, 8.606], [8.639, 0.348, 10.76], [6.737, 3.974, 10.08], [9.051, 5.307, 11.853], [5.242, 3.737, 10.695], [1.025, 2.388, 5.933], [9.637, 4.157, 6.681], [4.038, 8.484, 6.142], [7.383, 0.137, 8.557], [5.687, 0.768, 6.748], [5.023, 8.323, 10.821], [4.041, 4.502, 11.475], [9.652, 6.38, 10.813], [10.448, 8.305, 9.223], [4.68, 1.013, 9.902], [7.685, 4.707, 11.182], [1.365, 6.654, 7.871], [8.922, 6.267, 8.302], [8.078, 8.281, 10.072], [2.375, 7.915, 10.139], [2.509, 8.99, 6.248], [0.466, 0.431, 15.026], [2.26, 10.498, 5.723], [3.421, 1.164, 10.887], [4.19, 7.248, 8.519], [8.236, 1.189, 9.425], [9.948, 6.637, 5.955], [6.011, 10.142, 7.889], [7.526, 5.428, 6.261], [3.918, 7.394, 10.105], [5.747, 3.474, 6.663], [6.355, 1.449, 14.714], [4.978, 2.168, 7.202], [8.673, 5.95, 13.322], [10.289, 4.264, 11.96], [4.911, 2.234, 8.846], [9.001, 5.64, 6.81], [7.046, 9.223, 12.259], [5.216, 6.1, 6.623], [1.629, 1.094, 8.146], [1.021, 3.222, 11.808], [0.963, 3.523, 8.31], [5.579, 9.575, 11.698], [9.238, 7.273, 9.541], [7.845, 1.447, 15.355], [3.258, 0.558, 12.418], [8.375, 9.336, 11.3], [3.919, 5.961, 10.828], [4.801, 4.583, 12.912], [3.506, 1.661, 13.557], [6.573, 4.87, 8.716], [2.074, 9.091, 7.801], [8.084, 10.466, 16.082], [5.852, 0.512, 10.926], [0.88, 2.356, 13.168], [1.8, 10.407, 12.425], [0.142, 2.03, 14.569], [6.244, 4.941, 7.109], [4.938, 7.596, 7.151], [1.471, 7.997, 8.796], [6.199, 8.6, 7.423], [1.042, 6.544, 6.272], [1.518, 5.007, 5.988], [0.704, 3.779, 6.708], [9.79, 9.79, 20.102], [4.716, 5.504, 20.579], [6.445, 6.94, 22.481], [9.945, 4.417, 22.291], [6.57, 4.453, 20.268], [8.194, 5.824, 22.773], [8.19, 9.704, 24.226], [8.113, 0.359, 20.59], [6.444, 4.415, 22.289], [8.167, 3.77, 19.065], [2.944, 6.939, 22.482], [2.915, 10.529, 18.785], [4.694, 5.825, 22.773], [1.193, 0.577, 22.758], [8.197, 7.265, 24.293], [5.754, 2.972, 19.332], [9.943, 1.696, 22.473], [4.779, 8.335, 20.185], [2.788, 7.415, 19.036], [1.234, 3.888, 18.62], [4.06, 6.637, 14.703], [4.692, 9.704, 24.23], [4.694, 7.264, 24.296], [0.644, 3.083, 15.68], [6.441, 9.668, 22.277], [4.692, 4.451, 24.242], [9.944, 6.942, 22.471], [4.692, 2.009, 24.287], [9.944, 9.67, 22.275], [6.445, 8.414, 23.863], [4.738, 6.873, 18.732], [5.944, 10.561, 18.284], [2.944, 9.665, 22.276], [8.203, 6.919, 18.818], [9.987, 4.346, 20.048], [1.198, 10.792, 20.658], [1.22, 5.453, 20.654], [1.193, 5.825, 22.772], [9.944, 8.412, 23.858], [1.195, 4.451, 24.244], [1.193, 2.008, 24.289], [1.772, 6.198, 16.636], [2.944, 8.414, 23.864], [2.943, 1.691, 22.471], [9.622, 8.907, 12.21], [4.46, 1.478, 18.748], [9.944, 3.158, 23.871], [6.444, 3.157, 23.869], [6.342, 4.806, 15.711], [1.376, 1.666, 19.068], [8.192, 4.45, 24.245], [9.508, 8.458, 18.068], [2.942, 4.415, 22.288], [3.075, 2.548, 19.956], [0.836, 8.408, 20.025], [4.692, 0.575, 22.757], [1.189, 7.263, 24.293], [6.443, 1.692, 22.475], [10.027, 9.833, 16.675], [2.894, 4.5, 20.043], [8.193, 2.009, 24.291], [2.803, 9.204, 20.211], [4.848, 0.438, 20.606], [6.467, 5.635, 18.56], [10.438, 2.487, 20.14], [1.192, 9.703, 24.229], [0.897, 7.297, 18.31], [8.194, 0.578, 22.758], [1.852, 8.128, 14.092], [8.224, 5.682, 20.647], [6.443, 9.627, 20.088], [2.944, 3.157, 23.867], [6.837, 8.045, 15.141], [4.388, 9.899, 12.731], [4.49, 7.845, 16.966], [9.029, 1.844, 14.286], [8.094, 2.536, 16.518], [8.223, 8.361, 20.244], [6.585, 8.146, 18.302], [6.816, 3.643, 17.447], [1.307, 8.794, 16.902], [10.373, 0.417, 18.309], [2.084, 4.027, 16.825], [4.425, 1.566, 15.334], [2.785, 2.125, 17.347], [2.744, 7.797, 15.806], [5.987, 9.265, 16.644], [8.373, 7.064, 14.936], [3.612, 3.77, 15.368], [4.809, 5.014, 14.705], [9.984, 5.947, 18.679], [4.352, 10.173, 15.855], [9.688, 8.417, 15.046], [5.336, 2.35, 16.996], [0.542, 9.388, 13.488], [8.477, 6.355, 16.572], [3.66, 5.015, 18.208]]}, "run_times": ["melt and quench of 2 cells with the learned potential PET-MAD, 64 runs (169 atoms): 2,537 to 5,374 s each on 4 vCPUs (AMD EPYC, Intel Xeon).", "r²SCAN relaxation, 128 runs (169 atoms): 93 to 1,081 s each on 16 vCPUs (AMD EPYC, Intel Xeon).", "HSE06 single point, 4 runs (169 atoms): 486 to 819 s each on 16 vCPUs (AMD EPYC, Intel Xeon)."]}